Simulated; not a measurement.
{"step": "CH3CH2OH* → CH3CHOH* + H*", "covered_by": "cymene*, 1 in the cell, or 0.6 a nm²", "abbreviations": {"cymene": "p-cymene, C10H14"}, "face": "Ru(0001)", "about": "Part of a network of reactions for the thermal atomic layer deposition of Ru on itself. The slab was cut from the crystal at rev-vdW-DF2's lattice (a = 2.711, c = 4.276 Å), and is 6.4 Å thick, with its lowest 50% of atoms held. In rev-vdW-DF2's tests of this slab with Cl, CO and an adatom, a finer k-mesh than the energies' moved an energy of adsorption by up to 0.01 eV (0.5%), a wider cell (where the site was the same) by 0.01 eV (0.6%), and more held layers by 0.07 eV (3.3%), where the percentages are of those energies' mean size.", "method": "Plane-wave PAW DFT in our DFT code. rev-vdW-DF2 made the structures and vibrations, from starts that learned potentials proposed, and r²SCAN+rVV10, optB88-vdW and RPBE are single points on those structures. optB88-vdW is close kin to rev-vdW-DF2, so their agreement shows little. RPBE has no dispersion, so it binds large fragments too weakly, to the slab and to each other. A star marks what is adsorbed. Energies are electronic, with no zero-point energy unless they say so. PET-MAD ran with D3 dispersion. The slab is Ru100, with its lowest 50 atoms held, in a cell of 1.59 nm² by 25 Å, with a dipole correction. Its k-mesh is 2×2 shifted for structures and 3×3 shifted for energies, which are extrapolated from a Gaussian smearing of 0.2 eV. Each energy had a search for lower electronic states. rev-vdW-DF2's also tested for a magnet, and the other methods have spin only where it found one. In a bond or a structure the slab's atoms are marked (s) and the layer's (l), and z is from the slab's highest atom under the layer alone. Atoms count as bonded within 1.22 times the sum of their covalent radii plus 0.1 Å, and hollows of different stacking aren't told apart. Wavenumbers are with the slab held still, so by the reduced mass the stretch of a bond to one of its atoms is too low, by up to about half where that atom is much the lighter. The layer is held still too, so the stretch of a heavy atom's bond to one of its light atoms can be several times too low. The layer's copies are spectators, and whatever the equation names is added to them. Every structure has that same count, which stay whole on the slab but are arranged anew, and its energy is taken against the layer alone, as its own search arranged it, which needn't be the lowest way. What is added can squeeze the spectators into the rest of a small cell, which can cost more than on a wide face at this coverage. Only a metal atom that is added, bare or in a complex, may bond to spectators, and not if one of its ligands is their like. Any other bond to one counts as another species, and so as another step. Whether such a layer would form, or last at a process's temperature, isn't tested here. Each reactant and product is at its lowest found, in a cell of its own with the whole layer.", "the_layer_alone_in_rev-vdW-DF2": {"copies_by_their_bonds": {"C to 1 Ru (×5); H to 1 Ru": 1}}, "search": "The learned potential PET-MAD began 18 scans and 40 guesses with the bonds half made, tried tops in 112 further arrangements of the spectators, and refined the lowest. DFT tried 3 of its lowest paths, and a lower one may exist. Moves between sites, of the spectators too, are taken to be faster than the step.", "known_errors": ["Against 15 barriers of small molecules on Ru, Rh, Ir and NiAl, derived from measurements (three are those of functionals that match molecular beams, one of them RPBE), the mean absolute error was 0.41 eV (46% of the mean size) in rev-vdW-DF2, 0.50 (55%) in r²SCAN+rVV10, 0.35 (39%) in optB88-vdW and 0.16 (18%) in RPBE. On average rev-vdW-DF2 put the 7 from the gas 0.56 eV (77%) too low, the 5 splittings on the surface 0.29 eV (31%) too low and the 3 recombinations 0.28 eV (22%) too high. In rev-vdW-DF2, 29 differences between them of over 0.2 eV (0.87 on average) were 58% off, and 86% had the right sign. So rev-vdW-DF2 missed our pass mark (0.2 eV and 25%, with differences under 50% off and 85% right in sign). RPBE met it. Trends between faces are barely tested. No measured case had a halogen, a precursor or a large ligand, or was on Mo or a silicide.", "That check is of clean faces. Among spectators only two values were checked, water's binding among O on Ru and CO's barrier to burning among O on Rh (with 0.44 of a layer, against the measured 0.5), and the mean absolute error was 0.18 eV (20% of the mean size) in rev-vdW-DF2, 0.33 (37%) in r²SCAN+rVV10, 0.18 (21%) in optB88-vdW and 0.27 (30%) in RPBE. These are too few for a pass.", "A lower arrangement may exist. A fragment that is no step's reactant has seldom had such a start.", "Of 161 random states and tops on covered faces, a search twice as long from another seed found one lower by over 0.1 eV for 29 (18%), by 1.12 eV at most, and only a higher one for 25. It found one for 1 of the 2 that had none.", "In 14 random cases with no spin in the narrower cells, VASP's r²SCAN+rVV10 gave the saddles' heights over their two ends within 0.008 eV of this program's on average (1.0% of their mean size), and 0.04 eV at worst."], "outcome": "The top is a saddle that was converged on DFT's forces, with a negative curvature along its mode. DFT relaxations from its two sides gave the structures before and after it. Those could stop at 0.05 eV/Å, so either may be a shelf and no true minimum.", "top_above_the_reactants_eV": {"covered": {"rev-vdW-DF2": 0.64, "r²SCAN+rVV10": 0.63, "optB88-vdW": 0.76, "RPBE": 0.84, "range": "0.21 eV, 29% of their mean size (0.13 eV without RPBE)"}, "clean": {"rev-vdW-DF2": 0.63, "r²SCAN+rVV10": 0.63, "optB88-vdW": 0.75, "RPBE": 0.83}}, "top_above_the_free_molecule_eV": {"covered": {"rev-vdW-DF2": -0.1, "r²SCAN+rVV10": -0.27, "optB88-vdW": -0.05, "RPBE": 0.92, "range": "1.19 eV, 355% of their mean size (0.22 eV without RPBE)", "signs": "differ, but only by RPBE's"}, "clean": {"rev-vdW-DF2": -0.2, "r²SCAN+rVV10": -0.39, "optB88-vdW": -0.12, "RPBE": 0.8}}, "top_above_the_products_eV": {"covered": {"rev-vdW-DF2": 0.78, "r²SCAN+rVV10": 0.84, "optB88-vdW": 0.82, "RPBE": 0.67, "range": "0.17 eV, 22% of their mean size (0.06 eV without RPBE)"}, "clean": {"rev-vdW-DF2": 0.86, "r²SCAN+rVV10": 0.94, "optB88-vdW": 0.82, "RPBE": 0.73}}, "reaction_energy_eV": {"covered": {"rev-vdW-DF2": -0.14, "r²SCAN+rVV10": -0.21, "optB88-vdW": -0.06, "RPBE": 0.18, "range": "0.39 eV, 264% of their mean size (0.15 eV without RPBE)", "signs": "differ, but only by RPBE's"}, "clean": {"rev-vdW-DF2": -0.22, "r²SCAN+rVV10": -0.31, "optB88-vdW": -0.07, "RPBE": 0.09}}, "rise_of_the_top_from_the_clean_face_eV": {"rev-vdW-DF2": 0.1, "r²SCAN+rVV10": 0.12, "optB88-vdW": 0.07, "RPBE": 0.12, "range": "0.05 eV, 49% of their mean size (0.05 eV without RPBE)", "signs": "agree"}, "rates": {"about": "By transition-state theory, at kT/h over the highest in free energy of the top and the two sides, with no tunnelling, diffusion or count of equivalent paths. Where two fragments meet, a constant is per site, and is to be multiplied by both coverages. The adsorbate's atoms vibrate harmonically on a rigid slab, with imaginary modes and those under 50 cm⁻¹ raised to that, which understates the entropy of what is loosely bound. They leave out the layer's own vibrations and the entropy of its arrangements.", "°C": [200, 300, 400], "forward": {"rev-vdW-DF2_zero_point_change_to_the_top_eV": -0.16, "rev-vdW-DF2_prefactor_over_the_top_at_300_°C_per_s": "1.3e+12", "log10_rate_constant_per_s": {"rev-vdW-DF2": [7.0, 7.9, 8.6], "r²SCAN+rVV10": [7.1, 8.0, 8.7], "optB88-vdW": [5.7, 6.9, 7.7], "RPBE": [4.8, 6.1, 7.1], "range": [2.3, 1.9, 1.6], "range_without_RPBE": [1.4, 1.1, 1.0]}}, "backward": {"rev-vdW-DF2_zero_point_change_to_the_top_eV": 0.0, "rev-vdW-DF2_prefactor_over_the_top_at_300_°C_per_s": "1.1e+13", "log10_rate_constant_per_s": {"rev-vdW-DF2": [4.7, 6.2, 7.2], "r²SCAN+rVV10": [4.1, 5.7, 6.8], "optB88-vdW": [4.3, 5.9, 7.0], "RPBE": [5.9, 7.2, 8.1], "range": [1.8, 1.5, 1.3], "range_without_RPBE": [0.6, 0.5, 0.4]}}, "from_the_gas": {"about": "Of an ideal gas that is trapped at every collision, and then either leaves or takes this step, on 15 sites a nm². It assumes a free way to where the path begins, which may be a ready hole in the layer, so the real chance may be orders of magnitude lower.", "collisions_per_site_and_s_at_10_Pa": [12000.0, 11000.0, 10000.0], "log10_chance_per_collision_if_the_way_in_is_free": {"rev-vdW-DF2": [-2.2, -2.5, -2.6], "r²SCAN+rVV10": [-0.5, -1.0, -1.4], "optB88-vdW": [-2.7, -2.9, -3.0], "RPBE": [-13.1, -11.5, -10.3], "range": [12.6, 10.5, 8.9], "range_without_RPBE": [2.2, 1.9, 1.6]}}}, "in_rev-vdW-DF2": {"apart": {"CH3CH2OH*": "O to 1 Ru", "CH3CHOH*": "C to 1 Ru; O to 1 Ru", "H*": "H to 3 Ru"}, "along_the_path": {"before": {"eV_against_the_top_on_the_structures_mesh": -0.64, "parting_C5–H7_Å": 1.11, "bonded": "O to 1 Ru"}, "top": {"eV_against_the_top_on_the_structures_mesh": 0.0, "parting_C5–H7_Å": 1.5, "bonded": "C to 1 Ru; H to 1 Ru; O to 1 Ru"}, "after": {"eV_against_the_top_on_the_structures_mesh": -0.76, "parting_C5–H7_Å": 2.68, "bonded": "C to 2 Ru; H to 1 Ru; H to 3 Ru; O to 1 Ru"}}, "at_the_top": {"bonds_to_the_slab_Å": {"C5–Ru(s)": [2.33], "H7–Ru(s)": [1.69], "O8–Ru(s)": [2.31]}, "own_bonds_Å": {"C1–H2": 1.1, "C1–H3": 1.1, "C1–H4": 1.1, "C1–C5": 1.51, "C5–H6": 1.1, "C5–O8": 1.45, "O8–H9": 0.99}, "bader_charge_e": -0.14, "bader_charges_e": {"C1": 0.03, "H2": 0.01, "H3": 0.02, "H4": 0.0, "C5": 0.29, "H6": 0.05, "H7": -0.05, "O8": -1.04, "H9": 0.54}, "work_function_eV": {"the_layer_alone": 4.25, "with_it": 3.95}, "wavenumbers_cm-1": "909i 74 100 129 210 240 264 373 460 522 614 793 911 1007 1037 1071 1220 1314 1347 1423 1432 1763 2921 2954 2989 3011 3385", "to_the_nearest_spectators_Å": ["H6–H(l) 2.82"], "structure_Å": "C1 0.00 0.00 3.43; H2 -0.56 0.16 4.36; H3 0.40 -1.02 3.43; H4 0.86 0.69 3.40; C5 -0.91 0.18 2.23; H6 -1.75 -0.52 2.27; H7 0.26 0.30 1.29; O8 -1.51 1.49 2.19; H9 -0.79 2.17 2.27; Ru(s) -0.56 -0.44 0.01; Ru(s) -1.92 1.89 -0.04; H(l) -2.13 -3.27 2.77"}}, "notes": ["Some of the clean face's values are from a cell of another width."], "doubts": ["The barrier to getting through the layer from the gas has no estimate here, and may be what limits this step."], "run_times": ["a search for a fragment's layers with the learned potential PET-MAD (244 atoms): 3,726 s on 16 vCPUs (AMD EPYC).", "anneals by molecular dynamics, and relaxations with a learned potential, and not DFT (124 atoms): 136 s on one shared H100.", "relaxations with a learned potential, and not DFT (124 atoms): 2 s on one shared H100.", "rev-vdW-DF2 relaxation of a slab in our DFT code, 5 runs (124 atoms): 252 to 509 s each on 16 vCPUs (AMD EPYC).", "a run of our DFT code that needed more memory (124 atoms): 637 s on 16 vCPUs (AMD EPYC).", "rev-vdW-DF2 single point on a slab in our DFT code, with a search for lower electronic states (124 atoms): 344 s on 32 vCPUs (AMD EPYC).", "a search for a fragment's poses with the learned potential PET-MAD (109 atoms): 677 s on 16 vCPUs (AMD EPYC).", "a search for a step's saddles with the learned potential PET-MAD, 2 runs (109 to 133 atoms): 2,054 to 2,238 s each on 16 vCPUs (AMD EPYC, Intel Xeon).", "a search for a fragment's poses among spectators with the learned potential PET-MAD (133 atoms): 760 s on 16 vCPUs (AMD EPYC).", "rev-vdW-DF2 search for a saddle and its ends in our DFT code, with the learned potential PET-MAD choosing the steps (133 atoms): 5,768 s on 16 vCPUs (Intel Xeon).", "r²SCAN+rVV10 single point on a slab in our DFT code, with a search for lower electronic states, 2 runs (124 to 133 atoms): 345 to 1,231 s each on 16 vCPUs (AMD EPYC, Intel Xeon).", "optB88-vdW single point on a slab in our DFT code, with a search for lower electronic states, 2 runs (124 to 133 atoms): 95 to 158 s each on 16 vCPUs (AMD EPYC, Intel Xeon).", "RPBE single point on a slab in our DFT code, with a search for lower electronic states, 2 runs (124 to 133 atoms): 77 to 110 s each on 16 vCPUs (AMD EPYC).", "rev-vdW-DF2 single point on a slab in our DFT code, with a search for lower electronic states, 2 runs (124 to 133 atoms): 85 to 1,804 s each on 16 vCPUs (AMD EPYC, Intel Xeon).", "rev-vdW-DF2 force constants of an adsorbate by finite differences in our DFT code, 2 runs (133 atoms): 849 to 3,960 s each on 16 vCPUs (AMD EPYC, Intel Xeon)."]}